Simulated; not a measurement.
{"formula": "Ca3GeSe4", "space_group": "Pmm2", "property": "barrier to an ion's migration", "of": {"ion": "Ca", "charge": 2, "mechanism": "interstitial", "path": "the easiest"}, "method": {"name": "a search for hops in the learned potential PET-MAD, which gave no path to be calculated in r²SCAN+rVV10", "program": "UPET 0.3.1 and ASE 3.30", "known_error": "For insulators' own interstitials we have compared only four barriers with measurements, and plain r²SCAN was 0.2 to 0.4 eV too low for F in three fluorites, and 0.06 for Ag in AgBr."}, "notes": ["The search ran in the learned potential PET-MAD, in a supercell of 64 atoms that repeats every 11.7 Å, with the crystal's lattice held. The interstitial and its saddles were then relaxed again in a cell of 256 atoms (20.2 Å), whose energies are given. The potential has no notion of charge.", "Within one search, any second potential only recalculates the energies, with no atom moved, and its figures aren't given here.", "The remaining notes are on the crystal's structure and ground state.", "The gap in r²SCAN+rVV10 is typically 20 to 30% too narrow, by our tests."], "structure": {"cell": {"a": 4.109, "b": 11.747, "c": 4.18}, "sites": [["Ca", "1a", 0, 0, 0], ["Ca", "2h", 0.5, 0.2519, 0.4945], ["Ge", "1b", 0, 0.5, 0.0365], ["Se", "1c", 0.5, 0, 0.4998], ["Se", "1d", 0.5, 0.5, 0.4382], ["Se", "2g", 0, 0.2538, 0.9961]], "relaxed_in": "r²SCAN+rVV10", "starting_structure": "a calculated one from the Open Quantum Materials Database"}, "values": {"barrier_eV": null}, "ground_state": {"method": "r²SCAN+rVV10", "program": "dft", "energy_above_hull_meV_per_atom": 36, "magnetic_order": "none"}, "notes_on_the_results": {"notes": ["No barrier is given, since in the learned potential PET-MAD the extra Ca takes a site of Ge and pushes that atom out, which would then move on in its place.", "The interstitial can rest in several forms. The lowest turned up only along one of the paths, and is at (0.00, 0.50, 0.99), with 6 Se at 2.89 to 3.22 Å and 1 Ge at 2.94 Å (1 atom of Ge has moved 2.8 Å). Form A, which is 0.69 eV higher, is at (0.50, 0.43, 0.99), with 4 Se at 2.71 to 2.89 Å and 2 Ge at 2.82 Å. Form B, which is 0.70 eV higher, is at (0.00, 0.43, 0.48), with 4 Se at 2.72 to 2.92 Å and 2 Ge at 2.83 Å.", "Energies are counted from the interstitial's lowest form. The interstitial's lowest hops are one from form A to form A, of 1.65 Å along b, with its saddle at 0.95 eV; one from form B to form B, of 1.65 Å along b, at 0.95 eV; one from form A to form B, of 3.39 Å, at 1.73 eV; one from form A to form B, of 2.96 Å along ⟨101⟩, at 1.81 eV; one from form A to form B, of 3.33 Å, at 1.83 eV in the smaller cell. A saddle that is given only for the smaller cell couldn't be followed into the larger. Of 12 candidate hops, 8 were followed to a saddle.", "As the potential relaxes them, without DFT, the hops that it followed to a saddle cross the crystal along a at 1.73 eV, which fails a check and may be far off. That figure doesn't count as a value. Every barrier, place, length and energy here, but the perfect crystal's, comes from structures that the learned potential relaxed and DFT didn't.", "The remaining notes are on the crystal's structure and ground state.", "The crystal's relaxation began in space group Pm with 8 atoms in the primitive cell, and ended within 0.03 Å of the higher symmetry of space group Pmm2."]}, "run_times": {"this_property": ["The learned potential PET-MAD, relaxations and nudged elastic bands for an interstitial's hops, then single points of the smaller cell in PET-OMat (65 atoms, at least 8 paths, minima and saddles relaxed again with 257 atoms): 31 min on 16 vCPUs (AMD EPYC)."]}}